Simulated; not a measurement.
{"formula": "KGeH2", "space_group": "P1", "property": "refractive index and optical absorption", "method": {"name": "r²SCAN by independent particles, moved to HSE06's gap, without excitons, local fields, phonons or spin–orbit coupling", "program": "dft", "known_error": "In our tests on 54 crystals with direct gaps over 1.2 eV, it missed the refractive index measured below the gap by 3% on average, while Abbe numbers were about a quarter too high, and absorption near the edge was often only half the measured."}, "notes": ["The onsets share the error of HSE06's gap. In our tests on 150 semiconductors to which it gave 1 to 4 eV, HSE06 missed the measured gap by 0.3 eV on average, and was up to about 1 eV too narrow in ionic ones.", "Coordinates of k are in the reciprocal axes of the conventional cell.", "The remaining notes are on the crystal's structure and ground state.", "The gap in r²SCAN is typically 20 to 30% too narrow, by our tests."], "values": {"refractive_index_at_long_wavelengths": 2.09, "electronic_permittivity": 4.37, "refractive_index_at_589_nm": 2.31, "refractive_index_at_589_nm_by_polarisation": {"at 13° from a": 2.08, "at 35° from b": 2.13, "at 48° from c": 2.67}, "birefringence_at_long_wavelengths": 0.327, "birefringence_at_589_nm": 0.583, "abbe_number": null, "onset_of_direct_absorption_at_1_per_μm_eV": 2.6, "onset_above_band_gap_eV": 0.03, "onset_of_direct_absorption_at_10_per_μm_eV": 2.79, "direct_absorption_at_589_nm_per_μm": 0, "efficiency_of_an_ideal_solar_cell_0.5_μm_thick_by_direct_absorption_percent": 10.5}, "structure": {"cell": {"a": 4.814, "b": 5.217, "c": 6.727, "alpha": 99.18, "beta": 108.88, "gamma": 90.72}, "sites": [["K", "1a", 0, 0, 0], ["K", "1a", 0.246, 0.456, 0.5258], ["Ge", "1a", 0.5541, 0.5775, 0.0884], ["Ge", "1a", 0.7266, 0.9152, 0.434], ["H", "1a", 0.3992, 0.9508, 0.4392], ["H", "1a", 0.5045, 0.3253, 0.1815], ["H", "1a", 0.7791, 0.7125, 0.599], ["H", "1a", 0.8828, 0.5083, 0.1014]], "relaxed_in": "r²SCAN", "starting_structure": "a calculated one from the Alexandria database"}, "ground_state": {"method": "r²SCAN", "program": "dft", "energy_above_hull_meV_per_atom": 13, "magnetic_order": "none"}, "notes_on_the_results": {"notes": ["Every transition is moved up by 0.32 eV, which makes the least direct gap 2.60 eV, as in HSE06. The band gap in HSE06 is 2.57 eV, and without phonons nothing is absorbed between the two.", "The transition across r²SCAN's least direct gap, at a point near k = (−0.02, 0.17, 0.34), is allowed: its Kane energy 2|p|²/m is 2.74 eV, as a mean over polarisations.", "Some polarisation reaches 1 per μm at 2.60 eV, and at 3.04 eV all of them do, a spread of 0.44 eV. The first polarisation lies at 50° from c and the last at 4° from a, 90° apart.", "Up to 10 eV, the mean ε₂, smoothed by 0.1 eV, has peaks of 4.8 at 4.4 eV and 4.5 at 6.7 eV.", "The mean index rises by 0.3380 from 656 to 486 nm, for an Abbe number of 3.9, which doesn't count, since the crystal absorbs at or near those wavelengths.", "Sunlight (AM1.5G) offers 5.4 mA/cm² above the band gap of 2.57 eV, of which a film 500 nm thick on a mirror, with no reflection at its front, absorbs 5.0. With only the radiative loss of a perfect absorber with that gap, a film's efficiency would be 10.5%."]}, "run_times": {"this_property": ["HSE06 single point with band energies (8 atoms, 75 k-points, bands at 10 k-points): 10 s on 16 vCPUs (AMD EPYC 9R45).", "r²SCAN single point with independent-particle optics (8 atoms, 120 k-points, 60-point k-mesh for the optics, 56 bands, k·p interpolation between the k-points): 57 s on 4 vCPUs (Intel Xeon).", "r²SCAN single point with independent-particle optics (8 atoms, 120 k-points, 1 k-point for the optics, 14 empty bands): 20 s on 4 vCPUs (Intel Xeon).", "Together these used 7.8 vCPU-minutes."]}}